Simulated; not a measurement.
{"film": "amorphous In–Ga oxide (In:Ga = 1:5)", "defect": "an oxygen vacancy", "method": "Plane-wave PAW DFT in VASP 6.6.1, with the potentials In_d, Ga_d_GW, Zn, O and H, at 450 eV, in a periodic amorphous cell of about 72 metal atoms, made self-consistent at the one k-point (¼, ¼, ¼). Each run begins with a rough one in PBEsol, which in a charged cell gives a BRMIX warning, as it starts from neutral atoms. Every run is a single point at a structure that r²SCAN relaxed in our DFT code, in a cell that a learned potential had quenched. A defect's structure is a minimum from a search about one site. It needn't be the lowest there, nor its charge the stable one. The cell has one defect for about 100 O, and a uniform background cancels any charge. Its O are matched to the perfect film's by the least movement, which also names any vacant site, and a distance from the defect is from the nearest of that site and its H. r²SCAN and LAK are meta-GGAs, and HSE06 is a screened hybrid. A shift is a core electron's binding energy, as XPS sees it, less its element's mean in the perfect cell. An initial-state shift has no hole, and is that of the depth of r²SCAN's 1s level, for the metals too. A shift with the hole comes from the cost in total energy of taking an electron from one atom's O 1s, In 3d, Ga 2p or Zn 2p shell and out of the cell, while the valence electrons relax, without spin, and the atoms and the other core electrons are held. That cost less the 1s level's depth is set against its mean over eight O, or two atoms of that metal, drawn at random from the perfect cell, and the difference is added to the initial-state shift. A defect's cell is aligned with the perfect one on the levels of the half of the atoms that lie furthest from the defect. The atoms described are any hydroxyl's O, the nearest metal to any H on metal and, where electrons are trapped, the nearby metal or pair of metals whose spheres gain most s electrons in r²SCAN. Beside an H, those must also match the metals that hold the electrons in our DFT code. If that leaves no O or no metal, the most changed one is added, which is that within 4 Å whose 1s level the defect moves most, up or down. In, Ga and Zn count as bonded to O within 2.65, 2.35 and 2.5 Å, and to H within 2.45, 2.2 and 2.25, and H to O within 1.3.", "film's_making": "The film is modelled by 8 cubic, periodic and stoichiometric cells of 180 atoms, with no surface and no hydrogen of their own. A learned potential cooled each from a melt, at 10 K/ps from 1,900 to 700 K, at no pressure. r²SCAN relaxed the cells to zero pressure, though a cube keeps a shear stress of about 1 GPa, and aged them: it put a vacancy (neutral, and +2) or a proton at each O, or a hydride beside each metal atom, relaxed, undid that and relaxed again, and kept any form that was over 0.04 eV lower with no O–O or metal–metal bond. A wider search can still find lower ones. A sputtered or ALD film isn't made so, and its structure may differ.", "known_errors": "An initial-state shift can have the wrong sign beside a defect: in our first 450 or so defects, r²SCAN's hole added 0.4 to 1.0 eV at a hydroxyl, and took 0.3 to 1.0 eV from a metal with trapped electrons, 0.2 ± 0.1 from a hydride's metal and 0.1 ± 0.2 from an O beside a vacancy. Beside a charged defect that was alone, with no free carriers, the shifts would be roughly 0.2 eV higher for each positive charge and lower for each negative one, which can be 100% of them, and that isn't added. The few drawn atoms leave the zero of the shifts with a hole unsure by about 0.04 eV, or 8% of a shift of 0.5 eV. In five defects' cells, a cutoff of 600 eV or four k-points moved r²SCAN's shifts by at most 0.01 eV, or 2% of their mean size. Between gases, such shifts were within about 5% of those of PySCF with all electrons, though each metal had only two or three gases. No larger cell was tried, and no second code has repeated a film.", "lab_check": "Against hydroxyls' measured O 1s shifts in eight crystalline hydroxides and oxyhydroxides, r²SCAN's were 14% (0.16 eV) off on average, mostly too small, which passes our bar of 25%. LAK's and HSE06's were 12% off. In amorphous InGaZnO₄, ZnGa₂O₄ and ZnAl₂O₄, seven separations of O 1s from a metal's line, less the same in that metal's own oxide, were 92% (0.23 eV) off in r²SCAN, which misses that bar, though the sources themselves scatter by 0.1 to 0.3 eV. The shifts of metal–metal bonds in GaSe and InSe had the right sign and were 33% too small, but are too few for a test. No shift at a vacancy or a hydride was checked.", "series": "XPS shifts: oxygen vacancies in amorphous In–Ga oxide (In:Ga = 1:5)", "cell": {"name": "cell 5, site 128", "atoms_with_no_defect": "In12 Ga60 O108", "side_Å": 12.96, "film's_density_g/cm³": 5.5}, "charge": "+2", "metals_about_the_vacant_site_in_the_perfect_film": "InGa2", "atoms_within_4_Å_of_the_defect_or_described_below,_by_their_numbers_in_this_cell,_xyz_in_Å": "the vacant site: 0.00 0.00 0.00; O 151: 0.12 0.84 1.62; Ga 26: 1.61 0.80 0.55; O 88: 1.09 1.36 -1.14; In 2: -1.69 -0.17 1.37; Ga 66: -0.75 1.53 -1.50; O 120: -2.07 1.15 -0.26; O 150: 0.65 -2.67 0.05; O 160: 2.73 -0.60 0.00; O 132: -1.05 0.33 -2.85; O 122: -0.64 -1.55 2.58; Ga 44: 0.25 -2.68 -1.76; O 147: -1.52 -2.19 -1.81; Ga 17: 2.32 -2.24 0.69; O 140: -2.69 -2.10 0.78; O 74: 2.61 1.31 1.98; O 169: 1.20 -1.60 -2.91; In 0: -0.93 -3.26 1.36; Ga 25: 2.26 1.29 -2.64; Ga 22: -2.56 -0.82 -2.67; O 83: -0.78 3.39 -1.62; O 73: 2.40 -1.77 2.47; In 3: 1.01 0.92 3.63; O 171: 1.01 3.76 0.86", "atoms": [{"line": "O 1s of atom 120", "is": "the most changed O within 4 Å", "neighbours_(and_how_many_O_each_metal_has)": "Ga at 1.85 Å (4 O), Ga at 1.89 Å (4 O), In at 2.13 Å (5 O)", "from_the_defect_Å": 2.38, "in_the_perfect_film": "Ga at 1.83 Å (4 O), Ga at 1.90 Å (5 O), In at 2.11 Å (6 O)", "moved_from_there_Å": 0.19, "initial-state_shift_in_r²SCAN_eV": 0.6, "of_which_the_change_from_the_perfect_film_eV": 0.82, "shift_with_the_hole_eV": {"r²SCAN": 0.51, "LAK": 0.52, "HSE06": 0.54}}, {"line": "Ga 2p of atom 66", "is": "the most changed metal within 4 Å", "neighbours": "O at 1.84, 1.85, 1.86 and 1.88 Å; nearest metal Ga at 3.16 Å", "from_the_defect_Å": 2.27, "in_the_perfect_film": "O at 1.87, 1.90, 1.94, 1.94 and 2.08 Å; nearest metal Ga at 2.86 Å", "moved_from_there_Å": 0.33, "initial-state_shift_in_r²SCAN_eV": 0.58, "of_which_the_change_from_the_perfect_film_eV": 0.44, "shift_with_the_hole_eV": {"r²SCAN": 0.61, "LAK": 0.6, "HSE06": 0.65}}], "other_atoms_within_4_Å": {"columns": "the atom (and its neighbours), its distance from the defect in Å, its initial-state shift in r²SCAN, and the change in that from the perfect film, in eV", "rows": ["O 151 (In2Ga, was In2Ga2) 1.83 -0.19 0.10", "Ga 26 (4 O) 1.88 0.18 0.12", "O 88 (Ga3) 2.08 0.98 0.54", "In 2 (5 O, was 6 O) 2.18 0.39 0.33", "O 150 (InGa2) 2.75 0.56 0.01", "O 160 (InGa2) 2.79 0.04 -0.24", "O 132 (Ga3) 3.06 0.31 0.15", "O 122 (In2Ga) 3.08 -0.29 -0.25", "Ga 44 (4 O) 3.22 0.08 -0.05", "O 147 (Ga3) 3.23 -0.10 -0.06", "Ga 17 (4 O) 3.30 -0.19 -0.08", "O 140 (In2Ga2) 3.50 0.58 0.02", "O 74 (In2Ga2) 3.53 0.06 -0.37", "O 169 (InGa2) 3.53 0.09 -0.12", "In 0 (5 O) 3.66 0.13 -0.28", "Ga 25 (4 O) 3.71 -0.03 0.15", "Ga 22 (5 O) 3.79 -0.28 -0.04", "O 83 (Ga3) 3.83 0.84 0.14", "O 73 (InGa2) 3.88 0.10 -0.03", "In 3 (5 O) 3.88 0.64 0.08", "O 171 (Ga2, was InGa2) 3.98 -0.29 -0.02"]}, "initial-state_shifts_in_r²SCAN_of_the_cell's_107_O": {"mean_change_from_the_perfect_film_of_the_14_within_4_Å_eV": 0.05, "greatest_eV": {"here": 0.98, "at_the_same_sites_in_the_perfect_film": 0.7}, "number_over_+0.8_eV": {"here": 3, "at_the_same_sites_in_the_perfect_film": 0}}, "rough_addition_to_the_shifts_beside_the_defect_if_it_were_alone,_with_no_background_or_free_carriers,_as_a_point_charge_in_the_film's_calculated_static_permittivity_eV": 0.44, "mean_seconds_for_one_hole_on_16_vCPUs,_with_the_last_two_starting_from_r²SCAN's_orbitals": {"the start in PBEsol": 290, "r²SCAN": 422, "LAK": 512, "HSE06": 3006}, "run_times": ["r²SCAN ground state, with core levels and field gradients, in VASP, 2 runs (179 to 180 atoms): 602 to 736 s each on 16 vCPUs (AMD EPYC, Intel Xeon).", "single points with a core hole in r²SCAN, then LAK, then HSE06, in VASP, 2 runs (179 atoms): 3,743 to 4,718 s each on 16 vCPUs (AMD EPYC, Intel Xeon).", "LAK ground state, with core levels and field gradients, in VASP (179 atoms): 856 s on 16 vCPUs (AMD EPYC).", "HSE06 ground state, with core levels and field gradients, in VASP (179 atoms): 2,811 s on 16 vCPUs (Intel Xeon)."]}